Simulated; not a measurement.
{"formula": "LiH", "space_group": "Fm-3m", "property": "sound speeds, the Debye temperature, and rough estimates of the thermal conductivity", "method": {"name": "Christoffel's equation for sound, starting from the crystal as relaxed in PBE+D3", "program": "dft", "run_in": "PBE+D3", "by_quantity": ["Debye temperature, longitudinal speed of sound, transverse speed of sound: PBE+D3, from the elastic constants"], "in_general": "The elastic constants, from strained cells in the ground state's own method, give the speeds and the Debye temperature. Cahill's model gives the conductivity of a glass, and Slack's formula a rough one for the crystal, with no scattering calculated and the anharmonicity guessed from Poisson's ratio. In our test on 51 measured crystals, with r²SCAN's elastic constants, Slack's was typically off by a factor of 2.6, either way. The ground state's own program gives the stresses. Our own scripts fit the elastic constants to them, and apply the published formulas."}, "values": {"longitudinal_sound_speed_of_a_polycrystal_in_km/s": 11.03, "shear_sound_speed_of_a_polycrystal_in_km/s": 7.57, "Debye_mean_of_the_sound_speeds_in_km/s": 8.24, "highest_sound_speed_in_any_direction_in_km/s": 11.16, "lowest_sound_speed_in_any_direction_in_km/s": 7.36, "acoustic_impedance_of_a_polycrystal_in_MRayl": 10.0, "Debye_temperature_from_the_elastic_constants_in_K": 1265, "least_lattice_thermal_conductivity_at_300_K_by_Cahill's_model_in_W/(m_K)": 1.94, "lattice_thermal_conductivity_at_300_K_by_Slack's_formula_in_W/(m_K)": 150.3}, "structure": {"cell": {"a": 3.878}, "sites": [["Li", "4a", 0, 0, 0], ["H", "4b", 0.5, 0.5, 0.5]], "relaxed_in": "PBE+D3", "starting_structure": "a measured one, of the deuterated compound, from the Crystallography Open Database"}, "notes_on_the_results": {"notes": ["Sound, from the elastic constants by the DFT code's PBE+D3: in a polycrystal 11.03 km/s lengthwise and 7.57 in shear, from a bulk modulus of 41.0 GPa, a shear modulus of 51.8 GPa and a density of 0.91 g/cm³. Its acoustic impedance is 10.0 MRayl.", "The three waves' speeds in km/s are 10.84, 7.71 and 7.71 along a. Over all directions they range from 7.36 to 11.16.", "Debye temperature: 1265 K, from a mean speed of 8.24 km/s, which is over the single crystal's directions and weights the slowest waves most.", "Cahill's model gives 1.94 W/(m K) at 300 K for the conductivity that its lattice would have as a glass, which is roughly the least that it could have.", "Slack's formula gives 150 W/(m K) at 300 K, for 2 atoms in the primitive cell and a Grüneisen parameter of 0.86, which is only guessed from Poisson's ratio, 0.06. No scattering of phonons was calculated."]}, "run_times": {"this_calculation": ["PBE+D3 relaxation in a fixed cell for the elastic constants, 2 runs (2 atoms, 11×11×11 k-mesh, 1 step): 1 s each on 4 vCPUs (Intel Xeon)."]}}